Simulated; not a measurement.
{"formula": "Ba2YbTaO6", "space_group": "Fm-3m", "property": "band gap", "method": {"name": "HSE06, without phonons or spin–orbit coupling", "program": "dft", "known_error": "We have no test on such magnets, and in our tests on 44 magnetic insulators of 3d metals HSE06 missed the measured gap by 0.7 eV on average."}, "notes": ["The least direct gap is taken within one spin.", "Spin–orbit coupling, which is left out, splits a partly filled f shell, and may change this gap markedly.", "The remaining notes are on the crystal's structure and ground state.", "r²SCAN binds trivalent Yb too weakly, by about 0.6 eV for each Yb atom beyond its usual error, and divalent YbCl₂ by 0.4, in our tests against measurement. It also puts Yb's filled 4f levels too high, which narrows the gap of a compound of divalent Yb or closes it.", "r²SCAN can choose the wrong magnetic order, or give one to a crystal that really has none."], "caution": "The crystal's structure or ground state is in some doubt; see the notes after the results.", "structure": {"cell": {"a": 8.399}, "sites": [["Ba", "8c", 0.25, 0.25, 0.25], ["Yb", "4a", 0, 0, 0], ["Ta", "4b", 0.5, 0.5, 0.5], ["O", "24e", 0.2626, 0, 0]], "relaxed_in": "r²SCAN", "starting_structure": "a measured one from the Crystallography Open Database"}, "values": {"band_gap_eV": 4.91, "gap_type": "indirect", "valence_top_at": "Γ", "conduction_bottom_at": "L", "least_direct_gap_eV": 5.02, "least_direct_gap_at": "Γ", "band_gap_with_spin_orbit_eV": null}, "ground_state": {"method": "r²SCAN", "program": "dft", "energy_above_hull_meV_per_atom": 0, "band_gap_eV": 0.88, "band_gap_with_spin_orbit_eV": 0.64, "magnetic_order": "ferromagnetic", "kind_of_order_is_decided_in_this_method": false}, "notes_on_the_results": {"notes": ["Both edges belong to the minority spin.", "HSE06 with spin–orbit coupling isn't set up here for magnets. The change that the coupling makes in r²SCAN would leave a gap of 4.67 eV, but what it does to this partly filled shell there needn't hold in HSE06.", "The remaining notes are on the crystal's structure and ground state.", "A distortion to a lower symmetry strains the crystal by up to 0.2%, which is averaged out in the structure that is given."]}, "run_times": {"this_property": ["HSE06 single point with band energies (10 atoms, 4×4×4 k-mesh, bands at 2 k-points, spin-polarised): 2.0 min on 16 vCPUs (AMD EPYC)."]}}